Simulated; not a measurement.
{"formula": "Fe3Ir8", "space_group": "C2/m", "property": "orbital make-up of the electronic states", "method": {"name": "r²SCAN, with Löwdin's projections of the states", "program": "our DFT code", "known_error": "In our tests on 61 crystals, our DFT code and VASP agreed within 0.05 eV on a centre and 1 point on a share nine times in ten, but another choice of orbitals often changes a share by 10 to 60% of itself, and typically moves a centre by 0.1 eV, or by 0.3 for an early metal's d and 0.7 for a metal's p."}, "notes": ["Our DFT code projects the states on free atoms' orbitals, made orthogonal by Löwdin's method, and our own script averages over energy, so counts and shares are approximate.", "A shell's centre is the mean energy of the middle 80% of its filled states, over all its element's atoms, and its marks are the means around their 10% and 90% points. Its count includes its share of the bonds, so a formally empty shell has one too.", "Energies are from the Fermi level, and states are counted down to −12 eV. A shell may have gaps between its marks, so its centre is a mean and needn't be a level. Weight in a distant band can pull a mark far out, and the centre too.", "Densities of states are of both spins, and are converged to about 5%, except beside narrow peaks and in dips. Those at the Fermi level are averaged over about 0.1 eV, so beside a steep edge they take in its tail.", "The rest of the states lies in shells that aren't named, such as most elements' outer s, or in no orbital, as between the atoms. Most metals' empty p shells aren't projected on, so their neighbours' counts and shares take in part of that weight.", "These states are calculated without spin–orbit coupling, which would split Ir 5d.", "The remaining notes are on the crystal's structure and ground state.", "r²SCAN puts the magnetic metals Cr, Fe and Co too low in energy beside many of their compounds, so one that has been made can seem unstable, most of all where that element is among its competing phases.", "r²SCAN can give a metal moments that are too large, or that the real one lacks, and can choose the wrong order."], "structure": {"cell": {"a": 8.487, "b": 3.79, "c": 9.718, "beta": 105.17}, "sites": [["Fe", "2a", 0, 0, 0], ["Fe", "4i", 0.0889, 0, 0.637], ["Ir", "4i", 0.1824, 0, 0.2736], ["Ir", "4i", 0.2735, 0, 0.909], ["Ir", "4i", 0.3629, 0, 0.5448], ["Ir", "4i", 0.4544, 0, 0.1819]], "relaxed_in": "r²SCAN", "starting_structure": "a calculated one from the Alexandria database"}, "values": {"filled_shells": {"Fe 3d": {"electrons_per_atom": 6.5, "centre_eV": -3.47, "lower_mark_eV": -5.9, "upper_mark_eV": -0.9}, "Ir 5d": {"electrons_per_atom": 7.9, "centre_eV": -3.72, "lower_mark_eV": -6.5, "upper_mark_eV": -0.9}}, "states_at_the_fermi_level_per_eV_per_atom": 0.68, "mean_states_per_eV_per_atom_in_ranges_from_the_fermi_level": {"−1.5 to 0 eV": 0.99, "−0.3 to 0 eV": 0.7, "0 to 0.3 eV": 0.67, "0 to 1.5 eV": 1.0}, "shares_at_the_fermi_level_percent": {"Ir 5d": 68, "Fe 3d": 23, "the rest": 9}, "states_at_the_fermi_level_per_eV_per_atom_of_its_element": {"Fe 3d": 0.57, "Ir 5d": 0.63}}, "ground_state": {"method": "r²SCAN", "program": "our DFT code", "energy_above_hull_meV_per_atom": 27, "magnetic_order": "ferrimagnetic"}, "notes_on_the_results": {"notes": ["Within 1.5 eV of the Fermi level the density of states, per eV and atom and averaged over about 0.1 eV, is highest (1.29) at the upper end of that range. Within 1.5 eV of the Fermi level it is lowest (0.64) at +0.10 eV."]}, "run_times": {"this_property": ["Our DFT code, r²SCAN single point with density of states (11 atoms, 400 k-points, 2,527-point k-mesh for the density of states, spin-polarised): 1.7 min on 16 vCPUs (AMD EPYC)."]}}